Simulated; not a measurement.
{"formula": "Rb2BaPuF8", "space_group": "I-4m2", "property": "refractive index and optical absorption", "method": {"name": "r²SCAN by independent particles, moved to HSE06's gap, without excitons, local fields, phonons or spin–orbit coupling", "program": "dft", "known_error": "We have no test on magnets, and in our tests on 54 other crystals with direct gaps over 1.2 eV, it missed the refractive index measured below the gap by 3% on average."}, "notes": ["Spin–orbit coupling, which is left out, splits a partly filled f shell, and may change the gap and this spectrum markedly.", "The onsets share the error of HSE06's gap. We have no test on such magnets, and in our tests on four magnetic dioxides of actinides HSE06 missed the measured gap by 0.3 eV on average.", "Coordinates of k are in the reciprocal axes of the conventional cell.", "The remaining notes are on the crystal's structure and ground state.", "A partly filled 5f shell has several states in r²SCAN, and a calculation can end in one that is up to 0.1 eV per atom above the lowest, with another gap and another ranking of the magnetic orders.", "r²SCAN puts the filled 5f levels of plutonium too high and the empty ones too low, so the real gap may be much wider than r²SCAN's, as it was by 1.5 to 2 eV in our tests of three dioxides.", "r²SCAN can choose the wrong magnetic order, or give one to a crystal that really has none."], "caution": "Some of these results are doubtful; see the notes after them.", "structure": {"cell": {"a": 6.17, "c": 11.765}, "sites": [["Rb", "2a", 0, 0, 0], ["Rb", "2c", 0, 0.5, 0.25], ["Ba", "2b", 0, 0, 0.5], ["Pu", "2d", 0, 0.5, 0.75], ["F", "16j", 0.2061, 0.2816, 0.6367]], "relaxed_in": "r²SCAN", "starting_structure": "a calculated one from the Alexandria database"}, "values": {"refractive_index_at_long_wavelengths": 1.5, "electronic_permittivity": 2.25, "refractive_index_at_589_nm": 1.51, "birefringence_at_long_wavelengths": 0.007, "birefringence_at_589_nm": 0.008, "abbe_number": 72, "onset_of_direct_absorption_at_1_per_μm_eV": 5.92, "onset_above_band_gap_eV": 1.99, "onset_of_direct_absorption_at_10_per_μm_eV": 6.02, "direct_absorption_at_589_nm_per_μm": 0, "efficiency_of_an_ideal_solar_cell_0.5_μm_thick_by_direct_absorption_percent": 0.0}, "ground_state": {"method": "r²SCAN", "program": "dft", "energy_above_hull_meV_per_atom": 1, "magnetic_order": "ferromagnetic", "kind_of_order_is_decided_in_this_method": false}, "notes_on_the_results": {"notes": ["Every transition is moved up by 2.13 eV, which makes the least direct gap 3.95 eV, as in HSE06. The band gap in HSE06 is 3.93 eV, and without phonons nothing is absorbed between the two.", "The transition across r²SCAN's least direct gap, at a point near k = (0.18, 0.18, 0), is forbidden or nearly so: its Kane energy 2|p|²/m is under 0.01 eV. No transition at that point up to 3.0 eV higher has a mean Kane energy of 1 eV.", "Direct absorption that is under 1 per μm, but can still matter in a thick piece, begins at the least direct gap of 3.95 eV.", "Some polarisation reaches 1 per μm at 5.84 eV, and at 6.00 eV all of them do, a spread of 0.16 eV. By axis, it is first reached at 5.96 eV across c and 5.84 eV along c.", "Up to 11 eV, the mean ε₂, smoothed by 0.1 eV, has 5 peaks, of which the lowest in energy and the most prominent are 0.50 at 6.2 eV, 0.91 at 7.9 eV, 1.2 at 8.5 eV and 1.0 at 9.4 eV.", "The shift exceeds the gap that it corrects, so the strength of the absorption near the edge is uncertain. Where that absorption is strong, the index is uncertain too, even at long wavelengths. In a magnet one shift for all transitions is crude, and those within an ion's own shell, which colour many such crystals, are missing. Its magnetic order, with its orbitals, has less symmetry than the given structure, and so adds to any difference between polarisations. Domains, or warmth, would average that part out. With Pu, spin–orbit coupling could lower the edge by anything from almost nothing to about 1.2 eV, and no value from this spectrum is corrected for that. If p, d or f levels of Pu form a band edge, spin–orbit coupling mixes them, which can brighten a weak or forbidden transition, though not one that parity forbids, and can shrink the spread between polarisations. r²SCAN misplaces the f levels of Pu, so the transitions from or to them are unreliable.", "The remaining notes are on the crystal's structure and ground state.", "The ground state's moments on plutonium are the spins alone, without the orbital moments that spin–orbit coupling brings. The real moments on plutonium, and their order, may be quite different, or they may vanish.", "The magnetic order is undecided, since the lowest states are too close to rank with confidence.", "A distortion to a lower symmetry strains the crystal by up to 0.4% and shifts atoms by up to 0.02 Å, which is averaged out in the structure that is given."]}, "run_times": {"this_property": ["HSE06 single point with band energies, 2 runs (12 atoms, 32 k-points, bands at 2 k-points, spin-polarised): 2.9 to 4.7 min each on 16 vCPUs (Intel Xeon).", "PBEsol+U single point, 2 runs (12 atoms, 16 k-points, spin-polarised): 12 to 20 s each on 4 vCPUs (Intel Xeon).", "PBEsol+U search for the lowest filling of the orbitals (12 atoms, 16 k-points, spin-polarised, light settings): 58 s on 4 vCPUs (Intel Xeon).", "r²SCAN single point with independent-particle optics, 2 runs (12 atoms, 6×6×6 k-mesh, spin-polarised): 67 s (1 k-point for the optics, 37 empty bands) and 5.6 min (62 empty bands, k·p interpolation between the k-points) on 16 vCPUs (Intel Xeon).", "Together these used 3.9 vCPU-hours."]}}